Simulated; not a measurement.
{"material": "amorphous SiO₂/largely crystalline HfO₂ with an oxide layer of 75% Li and 25% Ba", "family": "dipole layers between amorphous silica and largely crystalline hafnia", "design": {"dopant": "Li", "codopant": "Ba", "share": 25}, "added_cations_1e14_per_cm2": {"Ba": 1.81, "Li": 5.44}, "method": "Learned potentials made this structure. NEP89 quenched the two films, and PET-MAD relaxed them, and then, with every mass set to 25 u, melted the middle of the stack at 5000 K, held it at 3200 K for 4.5 ps, cooled it to 1400 K in 9 ps and then to 100 K, and relaxed it. r²SCAN at 500 eV (PAW, Γ point, dipole correction) then relaxed it for up to 12 steps, towards 0.12 eV/Å. Atoms tagged 0 stayed where the potentials put them, and those tagged 2 moved as one body. The undoped stacks' and crystalline oxides' values were calculated beforehand in the DFT code, with the same PAW files. A threshold shift is the vacuum step of a blank, which is the same stack with a layer of HfO₂, less this stack's.", "check_against_measurements": "This method missed its check: for six elements, differences between mean shifts were 0.32 V off, where 0.25 was allowed and predicting no change gives 0.44. That supports a large change's direction, and not its size. The other quantities are unchecked. No measured shift was compared for Ba. No measured shift was compared for Li.", "limits": "There is no silicon channel, gate metal or fixed charge, and the layer was put at the interface by hand. The potentials have no explicit long-range electrostatics. PET-MAD's energies favour large dipoles more than r²SCAN's do, so it probably exaggerates differences between layers. The slab's free faces can set its gap. The melt's height is fixed by an assumed volume for each oxide, which the added thickness mostly repeats.", "note": "This is one small glass. Its step scatters from glass to glass by 0.6 to 1.2 V, depending on the layer, so only the mean of many is a prediction. A state's shares are as the DFT code divides it among the atoms, and another division would give other shares.", "zero_of_the_shifts": "The blank only adds HfO₂ to HfO₂, which should shift nothing, yet its vacuum step lies 0.26 ± 0.05 V from that of the stack with no layer, for an unknown cause. So the zero of these shifts is unsure by about that much, and those from the blank were mostly more negative than the measured ones.", "threshold_shift_of_all_cells_V": {"mean": -1.077, "standard_error": 0.077, "cells": 126, "mean_from_the_stack_with_no_layer": -0.805}, "r2SCAN": {"vacuum_step_hafnia_less_silica_eV": -0.478, "slab_gap_eV": 3.9, "highest_filled_state_shares": {"Si": 0.04, "O": 0.94, "Hf": 0.01, "Li": 0.02, "Ba": 0.0}, "lowest_empty_state_shares": {"Si": 0.0, "O": 0.39, "Hf": 0.61, "Li": 0.0, "Ba": 0.0}, "threshold_shift_V": -1.827, "largest_force_left_eV_per_angstrom": 0.077, "dopants": {"Ba": {"effective_coordination_number": 5.53, "oxygen_bond_angstrom": 2.753, "share_of_its_oxygens_on_Si": 0.75, "share_of_its_oxygens_on_Hf": 0.42}, "Li": {"effective_coordination_number": 2.91, "oxygen_bond_angstrom": 1.909, "share_of_its_oxygens_on_Si": 0.81, "share_of_its_oxygens_on_Hf": 0.31}}, "Si_O_Si_bridges": 42, "oxygens_on_one_Si": 12, "O_O_bonds": 0}, "structure_from_the_learned_potentials": {"cell_angstrom": [10.5, 10.5, 28.0], "elements": "Si O Si Si Si O O Si O O Si O O O O O Si O Si O O O O Si O Si Si O O O O Si O O O Si Si Si O O O Si Si Si Si O Si O O O O O O Si O O Si O O O O O O O O O Si O O Si O O Hf Hf O O O O Hf O Hf O O O O O O O Hf O O O O Hf Hf O O O Hf Hf O O Hf Hf O O O Hf O O O O O O O Hf Hf O Hf O O O O O O O O Hf O Hf O Hf Hf O O Hf O Hf O Hf O Hf Hf O Li O Li Ba O Li O Ba O O Li Li Li", "tags": "0001010000011000011101010110001101000011101101101010110000110100111010112122212111221112112122221221222122112211222122111122111212112112212211111111111111111", "positions_angstrom": [[4.517, 4.554, 6.137], [3.075, 4.313, 6.83], [4.161, 9.939, 6.154], [5.692, 1.27, 10.846], [8.043, 7.101, 6.22], [4.24, 0.714, 10.168], [4.951, 3.144, 5.481], [3.866, 0.668, 8.635], [1.1, 3.578, 8.497], [8.564, 9.489, 8.586], [5.426, 1.963, 6.498], [8.987, 9.636, 13.301], [8.158, 2.696, 12.307], [9.339, 2.092, 8.225], [1.422, 2.11, 6.39], [8.844, 5.83, 5.623], [1.598, 0.598, 6.971], [5.238, 1.514, 12.353], [10.378, 5.028, 14.31], [6.73, 0.023, 10.441], [9.036, 8.365, 6.282], [5.217, 6.929, 11.802], [6.899, 2.22, 7.063], [5.903, 7.446, 13.238], [2.257, 0.732, 8.449], [5.481, 5.484, 11.106], [8.247, 10.056, 10.131], [7.51, 6.721, 7.718], [4.508, 1.939, 7.852], [8.569, 0.456, 6.329], [7.515, 7.476, 13.065], [9.022, 10.216, 14.833], [5.689, 4.797, 7.244], [8.895, 4.82, 13.66], [2.621, 10.382, 5.935], [6.006, 6.187, 8.016], [9.541, 4.578, 6.339], [8.461, 1.982, 6.844], [6.855, 4.852, 11.825], [5.922, 5.85, 9.569], [8.501, 8.685, 10.935], [9.264, 9.726, 7.118], [7.618, 4.05, 13.05], [0.912, 6.933, 13.344], [1.624, 3.633, 6.944], [9.212, 0.782, 10.687], [9.536, 2.133, 11.55], [5.227, 0.574, 5.683], [10.178, 7.45, 12.419], [0.638, 4.596, 6.08], [5.502, 6.226, 14.248], [5.017, 7.252, 7.296], [8.698, 1.257, 14.763], [8.798, 8.289, 12.467], [9.304, 4.631, 7.972], [4.519, 5.859, 5.146], [5.155, 7.275, 5.669], [0.322, 10.137, 7.163], [0.302, 2.152, 12.486], [0.988, 5.25, 13.064], [6.736, 7.377, 5.285], [5.976, 5.124, 16.587], [4.384, 8.617, 5.248], [4.37, 9.854, 7.794], [5.087, 8.762, 13.548], [9.638, 3.404, 10.41], [5.505, 4.845, 15.055], [8.979, 3.137, 5.822], [10.499, 9.78, 15.436], [10.008, 3.449, 8.858], [0.164, 6.58, 14.829], [6.567, 3.815, 14.281], [3.731, 2.837, 21.334], [2.029, 6.385, 18.642], [8.974, 1.426, 20.848], [3.733, 1.464, 22.808], [1.984, 3.955, 21.031], [5.58, 10.343, 17.173], [0.232, 2.84, 21.329], [7.207, 2.603, 19.208], [5.486, 1.218, 18.685], [0.236, 5.194, 18.923], [5.479, 1.426, 20.848], [3.729, 6.724, 22.779], [2.068, 2.37, 17.046], [8.926, 7.65, 17.183], [7.174, 0.095, 19.008], [1.986, 9.211, 21.02], [5.507, 6.532, 18.686], [5.53, 2.624, 17.179], [7.231, 4.285, 22.852], [4.077, 4.075, 15.176], [3.728, 4.282, 22.854], [0.234, 8.095, 21.3], [5.479, 5.433, 22.418], [8.98, 3.952, 21.037], [6.189, 2.549, 10.03], [3.737, 9.521, 22.838], [8.984, 0.17, 22.426], [0.204, 8.723, 17.179], [5.479, 3.952, 21.042], [0.233, 4.285, 22.846], [7.234, 8.091, 21.304], [3.625, 3.74, 17.216], [0.23, 6.724, 22.772], [5.477, 6.68, 20.826], [3.72, 2.623, 19.114], [9.005, 6.368, 18.696], [5.488, 9.209, 21.023], [1.983, 6.684, 20.822], [3.329, 9.91, 15.688], [0.225, 3.787, 15.257], [7.228, 1.467, 22.809], [0.235, 9.522, 22.838], [0.233, 1.466, 22.799], [8.873, 1.235, 18.79], [3.735, 8.092, 21.301], [7.228, 6.725, 22.78], [7.31, 3.813, 17.529], [3.727, 7.744, 19.188], [1.521, 10.186, 17.779], [8.909, 2.491, 17.256], [8.975, 6.681, 20.822], [7.238, 9.522, 22.843], [7.169, 5.269, 18.908], [2.258, 7.726, 13.226], [3.783, 0.078, 18.912], [1.983, 5.433, 22.41], [0.261, 7.743, 19.113], [7.228, 2.838, 21.335], [0.262, 2.334, 19.1], [7.292, 9.115, 17.536], [8.981, 5.432, 22.412], [2.063, 7.71, 17.129], [7.254, 7.798, 19.188], [5.486, 0.17, 22.427], [1.987, 1.428, 20.846], [0.194, 3.795, 17.381], [8.984, 9.21, 21.02], [1.987, 0.17, 22.424], [9.317, 10.05, 17.925], [2.109, 1.274, 18.762], [3.769, 9.161, 17.414], [3.931, 5.266, 18.543], [1.703, 0.267, 15.846], [5.483, 7.877, 17.223], [10.037, 2.287, 14.26], [5.855, 0.678, 14.647], [8.994, 4.954, 17.132], [3.393, 8.575, 14.462], [7.766, 9.508, 15.619], [2.819, 3.202, 12.668], [4.246, 4.505, 11.039], [1.929, 4.91, 17.152], [7.542, 3.592, 10.436], [4.825, 3.514, 9.361], [3.708, 8.195, 12.152]]}, "structure_after_r2SCAN": {"cell_angstrom": [10.5, 10.5, 28.0], "elements": "Si O Si Si Si O O Si O O Si O O O O O Si O Si O O O O Si O Si Si O O O O Si O O O Si Si Si O O O Si Si Si Si O Si O O O O O O Si O O Si O O O O O O O O O Si O O Si O O Hf Hf O O O O Hf O Hf O O O O O O O Hf O O O O Hf Hf O O O Hf Hf O O Hf Hf O O O Hf O O O O O O O Hf Hf O Hf O O O O O O O O Hf O Hf O Hf Hf O O Hf O Hf O Hf O Hf Hf O Li O Li Ba O Li O Ba O O Li Li Li", "tags": "0001010000011000011101010110001101000011101101101010110000110100111010112122212111221112112122221221222122112211222122111122111212112112212211111111111111111", "positions_angstrom": [[4.517, 4.554, 6.137], [3.075, 4.313, 6.83], [4.161, 9.939, 6.154], [5.756, 1.158, 10.87], [8.043, 7.101, 6.22], [4.288, 0.669, 10.158], [4.951, 3.144, 5.481], [3.866, 0.668, 8.635], [1.1, 3.578, 8.497], [8.564, 9.489, 8.586], [5.426, 1.963, 6.498], [9.304, 9.419, 13.32], [8.271, 2.553, 12.292], [9.339, 2.092, 8.225], [1.422, 2.11, 6.39], [8.844, 5.83, 5.623], [1.598, 0.598, 6.971], [5.304, 1.404, 12.38], [10.596, 4.852, 14.295], [6.796, -0.104, 10.532], [9.036, 8.365, 6.282], [5.365, 6.779, 11.866], [6.899, 2.22, 7.063], [6.087, 7.304, 13.279], [2.257, 0.732, 8.449], [5.629, 5.368, 11.12], [8.319, 9.979, 10.161], [7.51, 6.721, 7.718], [4.508, 1.939, 7.852], [8.569, 0.456, 6.329], [7.69, 7.355, 13.044], [9.318, 10.005, 14.853], [5.689, 4.797, 7.244], [9.107, 4.644, 13.643], [2.621, 10.382, 5.935], [6.006, 6.187, 8.016], [9.541, 4.578, 6.339], [8.461, 1.982, 6.844], [7.035, 4.744, 11.793], [5.948, 5.816, 9.566], [8.659, 8.606, 10.933], [9.264, 9.726, 7.118], [7.801, 3.933, 13.025], [1.072, 6.757, 13.28], [1.624, 3.633, 6.944], [9.302, 0.702, 10.664], [9.659, 2.038, 11.531], [5.227, 0.574, 5.683], [10.335, 7.228, 12.324], [0.638, 4.596, 6.08], [5.734, 6.093, 14.315], [5.017, 7.252, 7.296], [8.952, 1.04, 14.745], [8.995, 8.131, 12.438], [9.304, 4.631, 7.972], [4.519, 5.859, 5.146], [5.155, 7.275, 5.669], [0.322, 10.137, 7.163], [0.443, 2.056, 12.439], [1.189, 5.078, 13.032], [6.736, 7.377, 5.285], [6.321, 4.91, 16.601], [4.384, 8.617, 5.248], [4.37, 9.854, 7.794], [5.253, 8.615, 13.57], [9.695, 3.344, 10.416], [5.763, 4.691, 15.096], [8.979, 3.137, 5.822], [10.789, 9.592, 15.484], [10.008, 3.449, 8.858], [0.34, 6.421, 14.773], [6.762, 3.675, 14.245], [4.065, 2.533, 21.364], [2.35, 6.133, 18.659], [9.308, 1.122, 20.878], [4.067, 1.16, 22.838], [2.318, 3.651, 21.062], [5.901, 10.105, 17.18], [0.566, 2.536, 21.359], [7.53, 2.334, 19.228], [5.811, 0.963, 18.698], [0.554, 4.926, 18.946], [5.814, 1.122, 20.878], [4.063, 6.42, 22.809], [2.383, 2.098, 17.052], [9.254, 7.401, 17.207], [7.493, -0.162, 19.02], [2.32, 8.907, 21.05], [5.833, 6.278, 18.714], [5.846, 2.393, 17.192], [7.566, 3.981, 22.882], [4.342, 3.914, 15.229], [4.062, 3.978, 22.884], [0.569, 7.791, 21.33], [5.814, 5.129, 22.448], [9.314, 3.648, 21.067], [6.274, 2.409, 10.024], [4.072, 9.217, 22.868], [9.318, -0.134, 22.456], [0.519, 8.481, 17.201], [5.814, 3.648, 21.072], [0.568, 3.981, 22.877], [7.568, 7.787, 21.334], [3.927, 3.485, 17.258], [0.565, 6.42, 22.802], [5.811, 6.376, 20.856], [4.041, 2.358, 19.135], [9.322, 6.114, 18.721], [5.823, 8.905, 21.053], [2.318, 6.38, 20.852], [3.605, 9.721, 15.74], [0.479, 3.622, 15.243], [7.563, 1.163, 22.839], [0.57, 9.218, 22.868], [0.568, 1.162, 22.829], [9.198, 0.981, 18.818], [4.07, 7.788, 21.332], [7.563, 6.421, 22.81], [7.626, 3.566, 17.561], [4.048, 7.48, 19.207], [1.831, 9.928, 17.832], [9.225, 2.241, 17.281], [9.31, 6.377, 20.852], [7.572, 9.218, 22.873], [7.484, 5.004, 18.942], [2.407, 7.577, 13.182], [4.11, -0.176, 18.927], [2.317, 5.129, 22.44], [0.592, 7.472, 19.127], [7.563, 2.534, 21.365], [0.588, 2.073, 19.126], [7.61, 8.864, 17.56], [9.315, 5.128, 22.443], [2.382, 7.453, 17.139], [7.585, 7.53, 19.21], [5.821, -0.134, 22.457], [2.322, 1.124, 20.876], [0.499, 3.554, 17.404], [9.318, 8.906, 21.051], [2.321, -0.134, 22.454], [9.64, 9.792, 17.976], [2.429, 1.016, 18.795], [4.083, 8.917, 17.436], [4.258, 5.01, 18.556], [1.988, 0.11, 15.96], [5.806, 7.634, 17.257], [10.256, 2.119, 14.249], [6.13, 0.449, 14.661], [9.306, 4.713, 17.163], [3.52, 8.434, 14.456], [8.076, 9.284, 15.642], [3.026, 3.012, 12.739], [4.411, 4.365, 11.076], [2.241, 4.653, 17.182], [7.637, 3.405, 10.482], [4.919, 3.433, 9.409], [3.887, 8.038, 12.157]]}, "run_times": ["melt and quench of 2 cells with the learned potential PET-MAD, 64 runs (157 atoms): 1,957 to 4,808 s each on 4 vCPUs (AMD EPYC, Intel Xeon).", "r²SCAN relaxation, 126 runs (157 atoms): 85 to 944 s each on 16 vCPUs (AMD EPYC, Intel Xeon).", "HSE06 single point, 4 runs (157 atoms): 383 to 562 s each on 16 vCPUs (AMD EPYC)."]}